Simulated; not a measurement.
{"formula": "Na2CaThF8", "space_group": "I-4m2", "property": "relaxed structure and formation energy", "method": {"name": "r²SCAN", "program": "our DFT code", "known_error": "On oxides and halides in our tests, it missed measured formation enthalpies by 0.07 eV per atom and volumes by 1% on average. Its competing phases and elements may have used any of our builds. Put on one zero, their energies agreed within 0.13 meV per atom in nine of ten, but about one magnetic run in fifty ended in another state."}, "notes": ["A learned potential took the relaxation's first steps, and DFT finished it. No distortion of lower symmetry was looked for, except any that an order of spins or orbitals brings, so the crystal may be unstable against one.", "The values with spin–orbit coupling rest on a further run, with no atom moved. All the others leave it out. In our tests on ThN and ThTe, the coupling raised the formation energy by 0.01 eV per atom in our DFT code, but by 0.06 and 0.03 in VASP.", "The hull is built from a list of measured and predicted phases of these elements, in the same method. Most of those were relaxed by a learned potential and then loosely by DFT, which in a few left the potential's cell as it was.", "In our tests the cohesive energies of Th to Cm missed by up to 1 eV per atom.", "A label such as Na1 counts that element's sites, in the structure's order.", "The formation energy is relative to bcc Na, fcc Ca, fcc Th and F₂ molecules.", "Our list of phases has no other structure of this formula, so none was compared.", "Thorium has no stable isotope, so this crystal is radioactive.", "The gap of a halide in r²SCAN is typically 25 to 35% too narrow, by our tests."], "values": {"formation_energy_eV_per_atom": -3.933, "energy_above_hull_meV_per_atom": 6, "cohesive_energy_eV_per_atom": 5.37, "band_gap_eV": 7.71, "gap_is_direct": true, "least_direct_gap_eV": 7.71, "density_g_per_cm3": 4.68, "volume_Å3_per_atom": 13.91, "magnetic_order": "none", "formation_energy_with_spin_orbit_eV_per_atom": -3.933, "band_gap_with_spin_orbit_eV": 7.65, "least_direct_gap_with_spin_orbit_eV": 7.66, "dimensions_of_bonding": 3, "is_polar": false, "nearest_neighbours_Å": {"Th–F": 2.33, "Ca–F": 2.36, "Na–F": 2.42}, "neighbours": {"Na1": "8 F at 2.43 Å [NaF₈ cube]", "Na2": "8 F at 2.42 Å [NaF₈ cube]", "Ca": "8 F at 2.36 Å [CaF₈ cube]", "Th": "8 F at 2.33 Å [ThF₈ cube]", "F": "1 Th at 2.33 Å, 1 Ca at 2.36 Å and 2 Na at 2.42 and 2.43 Å"}, "shortest_distances_of_other_pairs_Å": {"Na–Na": 3.89, "Na–Ca": 3.89, "Na–Th": 3.89, "Ca–Th": 3.89}, "lowest_mixture_of_other_formulas": [{"formula": "Na2ThF6", "space_group": "P321", "share_of_atoms": 0.75, "formation_energy_eV_per_atom": -3.836, "structure_is_from": "the Materials Project"}, {"formula": "CaF2", "space_group": "Fm-3m", "share_of_atoms": 0.25, "formation_energy_eV_per_atom": -4.245, "structure_is_from": "the Materials Project"}], "energy_above_that_mixture_meV_per_atom": 6}, "structure": {"cell": {"a": 5.511, "c": 10.996}, "sites": [["Na", "2a", 0, 0, 0], ["Na", "2c", 0, 0.5, 0.25], ["Ca", "2b", 0, 0, 0.5], ["Th", "2d", 0, 0.5, 0.75], ["F", "16j", 0.2377, 0.2523, 0.6264]], "relaxed_in": "r²SCAN", "before_relaxation": {"source": "a calculated one from the Alexandria database", "space_group": "I-4m2", "cell": {"a": 5.593, "c": 11.113}, "sites": [["Na", "2a", 0, 0, 0], ["Na", "2c", 0, 0.5, 0.25], ["Ca", "2b", 0, 0, 0.5], ["Th", "2d", 0, 0.5, 0.75], ["F", "16j", 0.2352, 0.2537, 0.627]]}}, "repeats": [{"of": "relaxation and ground state", "report": ["VASP relaxed Na₂CaThF₈ again in r²SCAN, from our DFT code's structure but with its own starting spins, with VASP's own PAW files and energies of the elements. Our DFT code's values are in brackets.", "It has space group I-4m2, with a = 5.502 Å (5.511 Å), c = 10.988 Å (10.996 Å), and no atom shifted by more than 0.005 Å within the cell.", "Formation energy: −3.948 eV per atom (−3.933).", "Volume: 13.86 Å³ per atom (13.91).", "Gap: 7.71 eV (7.71)."], "run_times": {"this_calculation": ["The learned potential PET-OMat, finite-difference Hessian to precondition DFT's relaxation (12 atoms): 7 s on 4 vCPUs (Intel Xeon)."]}}], "notes_on_the_results": {"notes": ["Through its 8 F, each Na shares edges with 4 Na, 4 Ca and 4 Th. Through its 8 F, Ca shares edges with 8 Na and 4 Th. Through its 8 F, Th shares edges with 8 Na and 4 Ca.", "The relaxed crystal is itself among the listed phases, one from OQMD.", "No moments survive from a start with parallel spins.", "The band gap is direct, at Γ."]}, "run_times": {"relaxation_and_ground_state": ["The learned potential PET-MAD, first guess at the structure, which DFT may not use (12 atoms): 11 s on 4 vCPUs (AMD EPYC).", "Our DFT code, r²SCAN single point, 3 runs (12 atoms): from 6 s (32 k-points) to 14 s (245 k-points) on 4 vCPUs (Intel Xeon), summing to 29 s.", "Our DFT code, r²SCAN relaxation (12 atoms, 75 k-points, 4 steps): 13 s on 4 vCPUs (Intel Xeon).", "Our DFT code, r²SCAN single point with band energies, 2 runs (12 atoms, 75 k-points): 9 s (bands at 25 k-points) and 20 s (bands at 61 k-points) on 4 vCPUs (Intel Xeon).", "Our DFT code, r²SCAN+SOC single point with band energies (12 atoms, 32 k-points, bands at 7 k-points): 14 s on 4 vCPUs (Intel Xeon).", "Together these used 6.4 vCPU-minutes."]}}